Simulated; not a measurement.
{"material": "amorphous SiO₂/largely crystalline HfO₂ with an oxide layer of 75% Sn and 25% La", "family": "dipole layers between amorphous silica and largely crystalline hafnia", "design": {"dopant": "Sn", "codopant": "La", "share": 25}, "added_cations_1e14_per_cm2": {"La": 1.81, "Sn": 5.44}, "method": "Learned potentials made this structure. NEP89 quenched the two films, and PET-MAD relaxed them, and then, with every mass set to 25 u, melted the middle of the stack at 5000 K, held it at 3200 K for 4.5 ps, cooled it to 1400 K in 9 ps and then to 100 K, and relaxed it. r²SCAN at 500 eV (PAW, Γ point, dipole correction) then relaxed it for up to 12 steps, towards 0.12 eV/Å. Atoms tagged 0 stayed where the potentials put them, and those tagged 2 moved as one body. The undoped stacks' and crystalline oxides' values were calculated beforehand in the DFT code, with the same PAW files. A threshold shift is the vacuum step of a blank, which is the same stack with a layer of HfO₂, less this stack's.", "check_against_measurements": "This method missed its check: for six elements, differences between mean shifts were 0.32 V off, where 0.25 was allowed and predicting no change gives 0.44. That supports a large change's direction, and not its size. The other quantities are unchecked. No measured shift was compared for Sn.", "limits": "There is no silicon channel, gate metal or fixed charge, and the layer was put at the interface by hand. The potentials have no explicit long-range electrostatics. PET-MAD's energies favour large dipoles more than r²SCAN's do, so it probably exaggerates differences between layers. The slab's free faces can set its gap. The melt's height is fixed by an assumed volume for each oxide, which the added thickness mostly repeats.", "note": "This is one small glass. Its step scatters from glass to glass by 0.6 to 1.2 V, depending on the layer, so only the mean of many is a prediction. A state's shares are as the DFT code divides it among the atoms, and another division would give other shares.", "zero_of_the_shifts": "The blank only adds HfO₂ to HfO₂, which should shift nothing, yet its vacuum step lies 0.26 ± 0.05 V from that of the stack with no layer, for an unknown cause. So the zero of these shifts is unsure by about that much, and those from the blank were mostly more negative than the measured ones. This layer's mean shift is negative from the blank and positive from the stack with no layer, so the calculation doesn't show which way it moves a threshold.", "threshold_shift_of_all_cells_V": {"mean": -0.218, "standard_error": 0.074, "cells": 124, "mean_from_the_stack_with_no_layer": 0.048}, "r2SCAN": {"vacuum_step_hafnia_less_silica_eV": -1.866, "slab_gap_eV": 2.995, "highest_filled_state_shares": {"Si": 0.01, "O": 0.95, "Hf": 0.01, "Sn": 0.01, "La": 0.02}, "lowest_empty_state_shares": {"Si": 0.02, "O": 0.6, "Hf": 0.04, "Sn": 0.33, "La": 0.01}, "threshold_shift_V": 0.082, "largest_force_left_eV_per_angstrom": 0.082, "dopants": {"La": {"effective_coordination_number": 4.76, "oxygen_bond_angstrom": 2.368, "share_of_its_oxygens_on_Si": 0.27, "share_of_its_oxygens_on_Hf": 0.73}, "Sn": {"effective_coordination_number": 4.76, "oxygen_bond_angstrom": 2.015, "share_of_its_oxygens_on_Si": 0.33, "share_of_its_oxygens_on_Hf": 0.48}}, "Si_O_Si_bridges": 42, "oxygens_on_one_Si": 12, "O_O_bonds": 0}, "structure_from_the_learned_potentials": {"cell_angstrom": [10.5, 10.5, 29.0], "elements": "Si Si Si O O Si O Si O O O O O Si O Si O Si O O O Si O O Si O O O O O Si Si Si O Si Si O Si O O O O Si O Si O O O O O Si Si O O O Si Si O O O Si O O Si O O O O O O O O O O Hf O Hf Hf Hf O O Hf O O O O O O Hf Hf O Hf Hf O O Hf Hf O O Hf Hf Hf O O O Hf O Hf O Hf Hf O O O O O Hf O O Hf O O O O O O O O O O Hf O O O O O Hf O O Hf O O O Hf Sn La O La O O O Sn O O Sn Sn O Sn O O O O Sn O O O O", "tags": "01111111100001010101110111110010001100111110011111000000000100001001011121112222112112211221212212122121211122121112112211112121121122212122222111111111111111111111111", "positions_angstrom": [[6.223, 4.49, 6.4], [5.543, 4.676, 9.142], [10.033, 3.177, 11.613], [3.663, 2.978, 12.517], [9.222, 8.259, 17.672], [2.641, 5.446, 9.33], [1.203, 4.887, 8.874], [1.5, 7.439, 12.784], [0.814, 6.117, 13.511], [4.187, 0.811, 5.749], [7.568, 8.087, 5.851], [6.368, 3.982, 7.928], [7.666, 4.291, 5.652], [4.636, 6.909, 12.459], [9.73, 7.758, 7.332], [2.231, 2.121, 12.689], [4.166, 2.169, 7.944], [7.832, 1.278, 11.865], [9.373, 4.705, 7.586], [2.895, 9.21, 10.515], [2.26, 0.86, 11.71], [3.517, 10.421, 11.32], [4.89, 8.663, 6.204], [5.949, 2.79, 19.012], [6.002, 9.463, 16.794], [4.058, 5.124, 8.561], [5.195, 3.706, 10.402], [6.704, 8.98, 10.36], [3.679, 10.112, 8.043], [10.27, 10.38, 7.06], [7.218, 10.182, 9.337], [9.988, 9.17, 8.074], [6.169, 7.696, 6.66], [6.127, 0.39, 8.225], [6.133, 7.524, 9.852], [4.174, 4.199, 11.562], [9.416, 6.224, 5.303], [9.2, 7.764, 5.798], [9.887, 3.337, 9.991], [1.038, 3.088, 12.233], [2.523, 7.042, 9.19], [0.951, 7.667, 11.22], [1.76, 8.261, 9.91], [8.571, 9.499, 8.751], [10.389, 3.931, 8.599], [4.932, 7.426, 10.957], [7.58, 0.912, 10.316], [6.451, 5.91, 9.743], [2.894, 4.896, 10.85], [9.305, 4.458, 12.219], [9.216, 4.729, 5.956], [3.746, 9.859, 6.423], [6.428, 7.874, 8.284], [5.076, 3.48, 5.794], [2.205, 9.547, 5.882], [0.645, 10.102, 5.727], [0.906, 2.618, 6.057], [0.977, 9.071, 8.694], [0.717, 1.18, 5.255], [9.392, 1.734, 12.007], [3.995, 2.358, 6.323], [5.842, 6.102, 6.362], [2.51, 2.918, 5.931], [4.596, 0.791, 8.706], [4.454, 0.789, 10.301], [0.59, 2.769, 7.677], [10.373, 3.712, 5.38], [3.092, 7.106, 12.755], [10.183, 8.895, 5.032], [4.372, 9.983, 12.619], [6.988, 2.604, 12.28], [4.916, 5.286, 12.522], [9.57, 4.91, 22.146], [0.01, 9.769, 15.857], [6.108, 9.473, 20.035], [0.97, 3.386, 17.05], [0.821, 0.775, 22.439], [6.07, 8.683, 23.536], [2.566, 3.436, 23.538], [6.07, 10.157, 22.147], [4.783, 9.645, 15.742], [9.631, 4.515, 19.896], [6.069, 2.184, 21.954], [2.558, 5.658, 18.396], [2.668, 0.299, 18.196], [4.318, 2.14, 23.911], [0.819, 2.145, 23.912], [4.315, 5.314, 20.36], [4.578, 1.528, 18.482], [9.569, 3.438, 23.539], [2.571, 10.16, 22.153], [0.924, 6.996, 18.383], [6.066, 3.435, 23.538], [8.908, 7.603, 13.94], [0.82, 7.393, 23.912], [9.572, 8.688, 23.54], [1.362, 1.832, 18.603], [2.57, 2.187, 21.953], [4.37, 0.362, 20.273], [4.319, 0.773, 22.438], [4.317, 6.021, 22.432], [9.442, 2.891, 16.82], [6.072, 7.433, 21.949], [1.049, 0.572, 20.219], [7.815, 2.14, 23.91], [2.647, 9.477, 19.713], [5.521, 4.047, 15.206], [2.459, 4.463, 20.026], [7.82, 7.39, 23.905], [0.819, 6.026, 22.436], [4.27, 6.901, 18.12], [0.815, 4.587, 23.965], [7.817, 5.457, 20.321], [0.731, 3.288, 19.894], [0.838, 5.781, 20.311], [4.318, 4.581, 23.96], [7.795, 6.842, 18.303], [0.929, 6.792, 16.358], [9.575, 2.189, 21.955], [2.57, 8.685, 23.538], [0.86, 8.507, 19.682], [3.959, 1.946, 16.706], [6.017, 8.124, 17.7], [3.143, 2.84, 19.153], [7.818, 4.582, 23.961], [4.378, 8.302, 19.778], [9.572, 10.16, 22.152], [2.659, 8.22, 17.911], [6.02, 5.689, 18.413], [6.068, 4.907, 22.146], [5.838, 10.064, 13.924], [9.652, 5.909, 18.46], [4.321, 7.388, 23.905], [2.568, 7.437, 21.952], [9.58, 7.439, 21.952], [9.897, 4.467, 15.288], [7.818, 6.022, 22.434], [5.491, 1.526, 14.343], [2.566, 4.909, 22.15], [7.819, 0.771, 22.439], [4.322, 9.83, 23.963], [7.818, 9.832, 23.964], [0.822, 9.835, 23.968], [6.085, 4.434, 19.944], [6.958, 3.067, 14.173], [2.147, 9.519, 15.579], [4.445, 6.585, 16.192], [9.464, 9.952, 19.429], [7.414, 5.082, 13.981], [7.59, 0.365, 20.362], [10.089, 1.268, 17.84], [6.043, 6.085, 15.137], [5.61, 7.532, 13.645], [5.99, 0.013, 18.065], [1.287, 4.978, 15.688], [3.928, 2.763, 14.977], [8.636, 3.544, 18.476], [9.336, 5.688, 13.736], [7.43, 0.07, 12.876], [8.147, 2.292, 15.493], [2.876, 4.423, 14.81], [7.64, 6.677, 16.236], [9.056, 8.494, 15.676], [7.635, 8.241, 19.742], [2.378, 1.626, 14.235], [1.388, 8.751, 13.668], [7.239, 9.54, 15.699]]}, "structure_after_r2SCAN": {"cell_angstrom": [10.5, 10.5, 29.0], "elements": "Si Si Si O O Si O Si O O O O O Si O Si O Si O O O Si O O Si O O O O O Si Si Si O Si Si O Si O O O O Si O Si O O O O O Si Si O O O Si Si O O O Si O O Si O O O O O O O O O O Hf O Hf Hf Hf O O Hf O O O O O O Hf Hf O Hf Hf O O Hf Hf O O Hf Hf Hf O O O Hf O Hf O Hf Hf O O O O O Hf O O Hf O O O O O O O O O O Hf O O O O O Hf O O Hf O O O Hf Sn La O La O O O Sn O O Sn Sn O Sn O O O O Sn O O O O", "tags": "01111111100001010101110111110010001100111110011111000000000100001001011121112222112112211221212212122121211122121112112211112121121122212122222111111111111111111111111", "positions_angstrom": [[6.223, 4.49, 6.4], [5.514, 4.708, 9.12], [9.889, 3.382, 11.618], [3.534, 3.151, 12.522], [8.994, 8.647, 17.592], [2.614, 5.499, 9.27], [1.19, 4.918, 8.813], [1.394, 7.614, 12.738], [0.615, 6.381, 13.518], [4.187, 0.811, 5.749], [7.568, 8.087, 5.851], [6.368, 3.982, 7.928], [7.666, 4.291, 5.652], [4.503, 7.03, 12.381], [9.73, 7.758, 7.332], [2.072, 2.315, 12.608], [4.166, 2.169, 7.944], [7.714, 1.46, 11.864], [9.373, 4.705, 7.586], [2.78, 9.31, 10.563], [2.136, 1.099, 11.573], [3.368, 10.581, 11.292], [4.89, 8.663, 6.204], [5.623, 3.304, 18.894], [5.679, 9.879, 16.737], [4.042, 5.176, 8.515], [5.111, 3.746, 10.372], [6.713, 9.002, 10.359], [3.679, 10.112, 8.043], [10.27, 10.38, 7.06], [7.232, 10.213, 9.351], [9.988, 9.17, 8.074], [6.169, 7.696, 6.66], [6.127, 0.39, 8.225], [6.101, 7.564, 9.843], [4.102, 4.304, 11.507], [9.416, 6.224, 5.303], [9.2, 7.764, 5.798], [9.824, 3.415, 9.989], [0.899, 3.32, 12.216], [2.515, 7.099, 9.214], [0.827, 7.748, 11.18], [1.721, 8.303, 9.921], [8.571, 9.499, 8.751], [10.389, 3.931, 8.599], [4.845, 7.536, 10.886], [7.575, 0.956, 10.331], [6.392, 5.94, 9.772], [2.822, 4.955, 10.788], [9.16, 4.71, 12.133], [9.216, 4.729, 5.956], [3.746, 9.859, 6.423], [6.428, 7.874, 8.284], [5.076, 3.48, 5.794], [2.205, 9.547, 5.882], [0.645, 10.102, 5.727], [0.906, 2.618, 6.057], [0.977, 9.071, 8.694], [0.717, 1.18, 5.255], [9.251, 1.961, 12.083], [3.995, 2.358, 6.323], [5.842, 6.102, 6.362], [2.51, 2.918, 5.931], [4.596, 0.791, 8.706], [4.409, 0.836, 10.292], [0.59, 2.769, 7.677], [10.373, 3.712, 5.38], [2.947, 7.162, 12.644], [10.183, 8.895, 5.032], [4.156, 10.213, 12.64], [6.848, 2.805, 12.19], [4.83, 5.41, 12.444], [9.182, 5.514, 22.014], [-0.358, 10.134, 15.605], [5.745, 9.963, 19.976], [0.689, 3.828, 16.979], [0.433, 1.379, 22.308], [5.682, 9.287, 23.404], [2.178, 4.041, 23.407], [5.682, 10.761, 22.015], [4.478, 10.041, 15.672], [9.27, 4.964, 19.81], [5.682, 2.789, 21.822], [2.147, 6.132, 18.243], [2.337, 0.794, 18.109], [3.93, 2.744, 23.78], [0.432, 2.749, 23.78], [3.934, 5.898, 20.208], [4.264, 2.023, 18.398], [9.182, 4.043, 23.407], [2.183, 10.764, 22.021], [0.481, 7.505, 18.251], [5.679, 4.04, 23.406], [8.683, 7.884, 13.834], [0.432, 7.997, 23.78], [9.185, 9.292, 23.409], [1.058, 2.331, 18.507], [2.182, 2.791, 21.821], [4.009, 0.88, 20.175], [3.932, 1.377, 22.306], [3.93, 6.626, 22.3], [9.152, 3.322, 16.732], [5.685, 8.038, 21.818], [0.667, 1.103, 20.122], [7.428, 2.744, 23.778], [2.287, 9.958, 19.603], [5.282, 4.37, 15.128], [2.087, 4.995, 19.894], [7.433, 7.994, 23.773], [0.431, 6.63, 22.304], [3.884, 7.347, 18.012], [0.428, 5.191, 23.833], [7.439, 5.963, 20.191], [0.402, 3.802, 19.791], [0.455, 6.316, 20.189], [3.93, 5.185, 23.828], [7.443, 7.294, 18.248], [0.567, 7.206, 16.236], [9.188, 2.793, 21.823], [2.183, 9.29, 23.407], [0.495, 9.029, 19.553], [3.665, 2.353, 16.609], [5.661, 8.533, 17.61], [2.834, 3.365, 19.047], [7.43, 5.187, 23.829], [4.02, 8.812, 19.668], [9.184, 10.764, 22.02], [2.302, 8.69, 17.799], [5.683, 6.141, 18.299], [5.681, 5.511, 22.015], [5.611, 10.431, 13.915], [9.279, 6.305, 18.339], [3.933, 7.992, 23.773], [2.181, 8.041, 21.82], [9.193, 8.043, 21.821], [9.646, 4.84, 15.222], [7.431, 6.626, 22.302], [5.27, 1.876, 14.267], [2.179, 5.513, 22.018], [7.432, 1.376, 22.307], [3.934, 10.434, 23.832], [7.43, 10.436, 23.832], [0.434, 10.439, 23.837], [5.697, 4.94, 19.845], [6.723, 3.397, 14.052], [1.815, 10.008, 15.441], [4.145, 6.885, 16.127], [9.106, 10.486, 19.302], [7.2, 5.389, 13.926], [7.22, 0.889, 20.253], [9.833, 1.682, 17.683], [5.78, 6.38, 15.108], [5.401, 7.704, 13.582], [5.652, 0.454, 17.984], [1.041, 5.402, 15.611], [3.683, 3.108, 14.864], [8.34, 3.925, 18.415], [9.11, 5.976, 13.628], [7.257, 0.31, 12.908], [7.871, 2.67, 15.425], [2.565, 4.708, 14.703], [7.351, 7.086, 16.172], [8.753, 8.791, 15.571], [7.288, 8.764, 19.615], [2.179, 1.838, 14.159], [1.367, 8.977, 13.547], [6.953, 9.904, 15.676]]}, "run_times": ["melt and quench of 2 cells with the learned potential PET-MAD, 64 runs (167 atoms): 2,199 to 6,487 s each on 4 vCPUs (AMD EPYC, Intel Xeon).", "r²SCAN relaxation, 127 runs (167 atoms): 126 to 1,233 s each on 16 vCPUs (AMD EPYC, Intel Xeon).", "HSE06 single point, 4 runs (167 atoms): 661 to 1,401 s each on 16 vCPUs (AMD EPYC, Intel Xeon)."]}